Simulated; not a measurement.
{"title": "The residual resistivity of TiSi2 (C54) with Mo on sites of Ti, 11.9 for each 100 of all its sites, which is 36% of its Ti sites", "composition, at.%": {"Ti": 21.4, "Si": 66.7, "Mo": 11.9}, "the perfect crystal": "TiSi2 (C54), Fddd (70)", "series": ["The residual resistivity of TiSi2 (C54) with Mo on sites of Ti", "The residual resistivity of TiSi2 (C54) with defects, about 12 for each 100 of all the crystal's sites", "The residual resistivity of silicides with Mo on sites of the other element, about 12 for each 100 of all the crystal's sites"], "method": "The Kubo–Greenwood formula, summed by our own script on the levels and velocities of plane-wave PAW DFT in VASP 6.6.1, in r²SCAN, PBEsol and LDA, all on structures that PBEsol relaxed at 400 eV on 2×2×2 k-points. Each method has one self-consistent run on each cell, on 8 other inequivalent k-points, at 400 eV, with a Gaussian smearing of 0.1 eV and the PBE PAW datasets Si, Ti_pv and Mo. The runs have no spin, and no moments were tried. A periodic cell conducts perfectly by itself, so each one's conductivity, as a mean over directions, was summed with an added scattering rate η of 0.1 to 0.5 eV (a Lorentzian's half width), and fitted to 1/(ρ + aη) + cη. The result is the cells' mean ρ, and the extrapolation is our own. The atoms are at rest, so it leaves out phonons, as well as grain boundaries, surfaces, spin–orbit coupling and localisation beyond the cell.", "structures found by": "Three supercells of different shapes each had 70 Ti and 140 Si sites. In each, 25 random Ti atoms were replaced by Mo. Each cell was shaken and relaxed on the learned potential PET-MAD, and PBEsol then relaxed its atoms and its cell. The disorder is frozen in, and wasn't annealed. We didn't calculate whether the crystal would hold so much, or would hold it in this form, so a real film may instead have other defects, clusters or a second phase.", "our tests": "We compared about 680 of our results with about 3 defects for each 100 sites, in PBEsol, with the dilute limit by another method and program, which they needn't match exactly. In hosts with ample carriers, about 530 defects with no spin gave a median of 0.99 times that limit, with four fifths between 0.78 and 1.22 times, and all between 0.3 and 2.5. Another 70 weak scatterers, whose limit is under 5 µΩ·cm, gave 0.8 to 2.3 times, and 34 that were run with spin 0.2 to 1.9. In semimetals and other hosts with few carriers, 46 gave 0.1 to 3.3 times. That leaves out the cases that we call unresolved and ten whose guests lay in another place, and no larger amount was compared. The functionals share these errors, so their spread is no bound on them.", "lab check": "This method narrowly passed its lab check on crystals. r²SCAN (or PBEsol, for three with moments) was off by a factor of 1.32 on average, where our limit for passing is 1.35, against the measured residual resistivities of 21 crystals with 2 to 26% of vacancies or solutes. It gave 0.6 to 1.3 times the measured value, but 3.5 times for one nitride whose perfect crystal is unstable. It put in the right order all ten pairs that differ only in amount, and whose measured values differ by over 20%. None had interstitials or exchanged atoms, and none was of NiAl, TiN, Ru, Mo, Rh or Ir.", "results": {"r²SCAN": {"the residual resistivity, in µΩ·cm": 112, "the same from each cell alone, µΩ·cm": [103, 118, 115], "the same from η of 0.2 to 0.6 eV, µΩ·cm": 117, "the same for the perfect crystal, which should give zero, µΩ·cm": 1.1, "states at the Fermi level, per eV and atom": 0.33, "the perfect crystal's states there": 0.36}, "PBEsol": {"the residual resistivity, in µΩ·cm": 106, "the same from each cell alone, µΩ·cm": [96.4, 114, 109], "the same from η of 0.2 to 0.6 eV, µΩ·cm": 112, "the same for the perfect crystal, which should give zero, µΩ·cm": 1.4, "states at the Fermi level, per eV and atom": 0.36, "the perfect crystal's states there": 0.39}, "LDA": {"the residual resistivity, in µΩ·cm": 105, "the same from each cell alone, µΩ·cm": [94.8, 113, 107], "the same from η of 0.2 to 0.6 eV, µΩ·cm": 111, "the same for the perfect crystal, which should give zero, µΩ·cm": 1.4, "states at the Fermi level, per eV and atom": 0.37, "the perfect crystal's states there": 0.4}}, "the methods' range, as % of their mean": 7, "the resistivity over the number of defects for each 100 of all the sites, µΩ·cm": {"r²SCAN": 9.4, "PBEsol": 8.9, "LDA": 8.8}, "each element's rough share of the states at the Fermi level within the atoms' spheres, in r²SCAN, %": {"Ti": 51, "Si": 14, "Mo": 34}, "the relaxed cells, in PBEsol": {"density, g/cm³": 4.95, "the perfect crystal's density, g/cm³": 4.18, "swelling over the perfect crystal with as many sites, % by volume (unsure by 0.5 points or more)": -1.6, "the largest principal strain of any cell against the perfect crystal, at equal volumes, % (unsure by up to 2 points)": 1.0, "rms move of the atoms from their sites, Å": 0.03, "shortest and typical distance from an atom of the first element to the nearest of the second, Å": {"Mo–Mo": [3.15, 3.19], "Mo–Ti": [3.12, 3.16], "Mo–Si": [2.52, 2.53], "Ti–Ti": [3.11, 3.15], "Ti–Si": [2.51, 2.52], "Si–Si": [2.47, 2.49]}}, "the first cell": {"vectors, Å": [[-4.686, -12.228, 4.276], [4.678, 4.06, 12.774], [-11.716, 8.145, 4.258]], "atoms, Å": [["Si", -15.23, -3.31, 10.64], ["Si", -3.53, -8.89, 6.4], ["Si", -14.05, -2.81, 12.8], ["Si", -2.34, -5.37, 8.53], ["Si", -3.52, -3.38, 6.41], ["Si", -3.5, -0.71, 6.41], ["Si", -2.35, -2.75, 8.53], ["Si", -2.35, 2.73, 8.52], ["Si", -1.18, 0.74, 6.38], ["Si", -1.19, 3.31, 6.4], ["Si", 0.01, 1.28, 8.53], ["Si", -4.68, -5.39, 12.78], ["Si", -3.53, -7.44, 10.68], ["Si", -3.52, -4.79, 10.66], ["Si", -2.34, -6.83, 12.8], ["Si", -2.34, -1.34, 12.78], ["Si", -1.17, -3.38, 10.64], ["Si", -1.18, -0.74, 10.66], ["Si", -0.01, -2.8, 12.77], ["Si", -0.01, 2.75, 12.79], ["Si", 1.17, 0.74, 10.67], ["Si", 1.17, 3.31, 10.66], ["Si", 2.33, 1.32, 12.79], ["Si", -2.35, -5.43, 17.04], ["Si", -1.18, -7.47, 14.91], ["Si", -1.18, -4.84, 14.91], ["Si", -4.68, -10.9, 4.26], ["Si", -4.68, -5.36, 4.27], ["Si", 1.17, -3.31, 14.9], ["Si", 1.17, -0.78, 14.92], ["Si", -2.35, -6.86, 4.28], ["Si", -2.35, -1.34, 4.28], ["Si", -1.19, -3.33, 2.14], ["Si", -1.17, -0.75, 2.14], ["Si", -11.72, 5.41, 8.52], ["Si", -4.68, -9.44, 8.52], ["Si", -5.85, 0.7, 6.41], ["Si", -5.86, 3.35, 6.37], ["Si", -4.69, 1.32, 8.53], ["Si", -9.39, -5.4, 12.78], ["Si", -3.51, 4.82, 6.38], ["Si", -8.22, -4.8, 10.65], ["Si", -2.36, 5.37, 8.54], ["Si", -7.03, -1.34, 12.78], ["Si", -5.87, -3.39, 10.67], ["Si", -5.88, -0.71, 10.66], ["Si", -4.7, -2.78, 12.78], ["Si", -4.7, 2.75, 12.77], ["Si", -3.52, 0.7, 10.66], ["Si", -3.51, 3.32, 10.64], ["Si", -2.36, 1.31, 12.78], ["Si", -2.36, 6.82, 12.78], ["Si", -1.2, 4.83, 10.66], ["Si", -5.87, -4.84, 14.91], ["Si", 0.0, 5.35, 12.78], ["Si", -4.69, -1.35, 17.03], ["Si", -3.5, -3.35, 14.9], ["Si", -3.52, -0.75, 14.91], ["Si", -2.35, -2.77, 17.04], ["Si", -7.03, -1.29, 4.28], ["Si", -1.18, 0.77, 14.91], ["Si", -1.18, 3.33, 14.92], ["Si", -4.68, -2.79, 4.28], ["Si", -4.69, 2.78, 4.27], ["Si", -3.51, 0.7, 2.13], ["Si", -8.19, -8.92, 6.38], ["Si", -2.34, 1.34, 4.25], ["Si", -7.04, -5.37, 8.53], ["Si", -5.87, -7.37, 6.39], ["Si", -5.87, -4.82, 6.41], ["Si", -4.69, -6.9, 8.56], ["Si", -4.68, -1.3, 8.54], ["Si", -8.2, 4.78, 6.38], ["Si", -8.21, 7.39, 6.39], ["Si", -7.03, 5.35, 8.5], ["Si", -11.73, -1.33, 12.8], ["Si", -10.56, -3.34, 10.66], ["Si", -10.56, -0.75, 10.64], ["Si", -9.4, -2.75, 12.8], ["Si", -9.39, 2.75, 12.77], ["Si", -8.22, 0.73, 10.66], ["Si", -8.22, 3.35, 10.64], ["Si", -7.03, 1.31, 12.79], ["Si", -7.04, 6.88, 12.78], ["Si", -5.87, 4.82, 10.66], ["Si", -5.85, 7.37, 10.65], ["Si", -4.68, 5.34, 12.78], ["Si", -9.37, -1.34, 17.06], ["Si", -8.21, -3.36, 14.92], ["Si", -8.21, -0.78, 14.91], ["Si", -7.04, -2.77, 17.03], ["Si", -7.02, 2.73, 17.04], ["Si", -5.85, 0.72, 14.9], ["Si", -5.87, 3.34, 14.91], ["Si", -4.68, 1.31, 17.04], ["Si", -9.35, 2.78, 4.25], ["Si", -3.52, 4.75, 14.91], ["Si", -3.52, 7.41, 14.9], ["Si", -7.03, 1.24, 4.27], ["Si", -11.71, -5.35, 8.51], ["Si", -10.53, -7.41, 6.38], ["Si", -10.53, -4.82, 6.39], ["Si", -9.37, -6.87, 8.5], ["Si", -9.38, -1.32, 8.53], ["Si", -8.22, -3.34, 6.39], ["Si", -8.2, -0.71, 6.41], ["Si", -7.04, -2.79, 8.54], ["Si", -7.04, 2.78, 8.53], ["Si", -12.89, 0.69, 10.67], ["Si", -1.18, -4.79, 6.38], ["Si", -11.74, 1.32, 12.78], ["Si", 0.0, -1.29, 8.53], ["Si", -10.56, 4.79, 10.64], ["Si", -10.54, 7.42, 10.67], ["Si", -9.37, 5.32, 12.77], ["Si", 2.34, 2.77, 8.52], ["Si", -8.2, 8.87, 10.67], ["Si", -12.89, -0.72, 14.93], ["Si", -7.03, 9.43, 12.79], ["Si", 0.0, -5.41, 12.77], ["Si", -10.56, 0.74, 14.92], ["Si", -10.56, 3.31, 14.9], ["Si", -9.37, 1.31, 17.03], ["Si", -9.38, 6.82, 17.05], ["Si", -8.2, 4.8, 14.9], ["Si", -8.2, 7.4, 14.92], ["Si", -7.03, 5.37, 17.05], ["Si", -7.03, 10.87, 17.04], ["Si", -5.85, 8.88, 14.92], ["Si", -10.55, -0.78, 19.18], ["Si", -9.36, 5.4, 4.26], ["Si", -14.05, -1.3, 8.52], ["Si", -8.2, 0.76, 19.16], ["Si", -12.88, -0.77, 6.4], ["Si", -11.7, -2.8, 8.52], ["Si", -11.73, 2.75, 8.52], ["Si", -10.56, 0.71, 6.39], ["Si", -10.55, 3.32, 6.41], ["Si", -9.39, 1.29, 8.52], ["Si", -9.37, 6.85, 8.52], ["Ti", -1.19, -6.14, 10.65], ["Ti", -2.37, -8.14, 8.54], ["Ti", -1.18, 2.04, 10.65], ["Ti", -2.33, 0.0, 8.52], ["Ti", -3.53, -6.13, 14.93], ["Ti", -1.16, -2.07, 14.91], ["Ti", -2.33, -4.09, 12.78], ["Ti", -3.52, -2.03, 2.16], ["Ti", -5.85, -10.21, 6.39], ["Ti", 2.34, 4.08, 12.79], ["Ti", -1.17, -2.06, 6.4], ["Ti", -2.35, -4.07, 4.27], ["Ti", -3.53, 6.12, 10.65], ["Ti", -5.86, -2.05, 14.9], ["Ti", -7.06, -4.09, 12.79], ["Ti", -3.52, 2.02, 14.92], ["Ti", -4.7, -0.02, 12.78], ["Ti", -2.35, 4.05, 12.78], ["Ti", -8.19, -6.1, 6.39], ["Ti", -3.51, 2.01, 6.38], ["Ti", -4.68, 0.01, 4.28], ["Ti", -3.51, -2.06, 10.66], ["Ti", -4.7, -4.07, 8.54], ["Ti", -10.55, -2.04, 14.95], ["Ti", -8.21, 2.04, 14.9], ["Ti", -7.05, 4.04, 12.78], ["Ti", -8.19, -2.1, 19.18], ["Ti", -4.7, 8.14, 12.78], ["Ti", -10.54, -2.04, 6.39], ["Ti", -4.68, 4.03, 17.05], ["Ti", -7.02, 4.08, 4.23], ["Ti", -8.24, -2.06, 10.66], ["Ti", -9.38, -4.08, 8.52], ["Ti", -5.88, 2.02, 10.65], ["Ti", -7.04, 0.0, 8.54], ["Ti", -11.72, 4.06, 12.76], ["Ti", -8.22, 10.17, 14.92], ["Ti", -9.37, 8.14, 12.8], ["Ti", -10.54, 1.99, 19.15], ["Ti", -11.72, -0.02, 17.05], ["Ti", -12.9, 2.03, 6.41], ["Ti", -10.53, 6.09, 6.41], ["Ti", -10.56, 2.04, 10.64], ["Ti", -11.73, 0.02, 8.52], ["Ti", -9.36, 4.09, 8.5], ["Mo", -0.02, 4.06, 8.54], ["Mo", 0.0, -0.01, 12.8], ["Mo", -3.56, -6.11, 6.43], ["Mo", -4.68, -8.18, 4.26], ["Mo", 1.18, 2.02, 6.37], ["Mo", 0.04, 0.0, 4.24], ["Mo", -4.7, 4.07, 8.51], ["Mo", -1.17, 6.1, 14.93], ["Mo", -4.68, -4.08, 17.03], ["Mo", -5.86, -2.03, 6.41], ["Mo", -7.02, -4.12, 4.27], ["Mo", -5.89, -6.11, 10.67], ["Mo", -7.02, -8.17, 8.52], ["Mo", -11.74, -4.05, 12.81], ["Mo", -9.41, -0.02, 12.79], ["Mo", -5.88, 6.07, 14.92], ["Mo", -7.03, -0.02, 17.03], ["Mo", -8.2, 2.06, 6.39], ["Mo", -5.86, 6.09, 6.35], ["Mo", 1.2, -2.03, 10.64], ["Mo", -9.36, 4.04, 17.03], ["Mo", -7.03, 8.12, 17.06], ["Mo", -12.92, -2.01, 10.67], ["Mo", -14.04, -4.1, 8.53], ["Mo", -8.2, 6.1, 10.64]]}, "run_times": ["relaxations with the learned potential PET-MAD, and not DFT, 4 runs (210 atoms): 28 to 33 s each on 4 vCPUs (AMD EPYC, Intel Xeon).", "PBEsol relaxation, in VASP, 4 runs (210 atoms): 601 to 2,176 s each on 32 vCPUs (AMD EPYC, Intel Xeon).", "r²SCAN single point with optical matrix elements, in VASP, 6 runs (210 atoms): 1,696 to 3,332 s each on 32 vCPUs (AMD EPYC, Intel Xeon).", "PBEsol single point with optical matrix elements, in VASP, 6 runs (210 atoms): 1,251 to 2,320 s each on 32 vCPUs (AMD EPYC, Intel Xeon).", "LDA single point with optical matrix elements, in VASP, 6 runs (210 atoms): 875 to 2,082 s each on 32 vCPUs (AMD EPYC, Intel Xeon)."]}